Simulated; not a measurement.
{"material": "amorphous Al₆₂Si₂₀B₁₈ oxide", "family": "silicate glasses and oxynitrides", "design": {"base": "Al", "second": "B", "second_percent": 18, "third": "Si", "third_percent": 20, "fourth": null, "fourth_percent": 0, "nitrogen": 0}, "nominal_atomic_percent": {"Al": 23.85, "B": 6.92, "O": 61.54, "Si": 7.69}, "method": "One cell of this glass, which learned potentials quenched from the melt and DFT then relaxed. One cell's values scatter about the glass's. Springs kept the hot anions from pairing. So fast a quench leaves more disorder than a real glass has, and the composition may really crystallise or unmix. VASP then calculated the cells in r²SCAN+rVV10 at one k-point, without spin. A cell counts as relaxed if no force is over 0.15 eV/Å. A learned potential proposes how the ions follow a strain or a field, and directions in which it slides are pinned. That can leave one cell's modulus a fifth too high. The moduli are Voigt's averages, an upper bound. Neighbours are counted within 1.32 times the cation's usual distance to its three nearest anions, and their means are over the cations. The mean bond length averages each kind of bond's median. The formation energy is from the elements' crystals and molecules, whose runs had their own cutoff and k-meshes, with no correction. The electrons' responses are plain r²SCAN's. The spectrum is of independent electrons on a finer mesh, with the empty bands raised by HSE06's shift. Tauc's line is fitted where α is 30,000 to 200,000 per cm, and no gap is given where it ends well below the cells' lowest transitions. The index is at 633 nm, from ε∞ in a finite field, with that spectrum's dispersion.", "check_against_measurements": {"summary": "Against measurements on dense films and bulk glasses of oxides and oxynitrides, this method's mean error, and its root-mean-square error in a change, were: density 1% low and 5% (45 cases); Young's modulus 18% low and 21% (29 cases); index 1% high and 3% (34 cases); dielectric constant κ 3% low and 37% (76 cases); Tauc gap 13% low and 23% (31 cases, and 1 with no value). Over amorphous materials of all sorts, they were 1% high and 2% for 50 bond lengths, and 1% high and 13% for 53 coordination numbers. No formation energy or thermal conductivity was compared.", "properties": {"density": {"bar": "met", "least_change_taken_as_resolved": "12%"}, "Young's modulus": {"bar": "missed, with an error in a change of 21% (23% among films), against a bar of 11% and 64% for predicting no change", "least_change_taken_as_resolved": "26%"}, "refractive index": {"bar": "missed, with an error in a change of 4.1% among films, against a bar of 3.5% and 19% for predicting no change", "least_change_taken_as_resolved": "7%"}, "dielectric constant κ": {"bar": "missed, with an error in a change of 37% (45% among films), against a bar of 15% and 90% for predicting no change", "least_change_taken_as_resolved": "57%"}, "Tauc gap": {"bar": "missed, with an error in a change of 23%, against a bar of 9% and 39% for predicting no change", "least_change_taken_as_resolved": "26%"}, "mean bond length": {"bar": "missed, with an error in a change of 2.7% among films, against a bar of 2% and 22% for predicting no change", "least_change_taken_as_resolved": "4%"}, "mean coordination number": {"bar": "missed, with an error in a change of 13% (15% among films), against a bar of 10% and 69% for predicting no change", "least_change_taken_as_resolved": "17%"}}}, "atoms_in_the_cell": {"Al": 25, "B": 7, "O": 64, "Si": 8}, "density_g_per_cm3": 2.622, "youngs_modulus_gpa": 77.457, "mean_coordination": 4.025, "mean_bond_length_angstrom": 1.703, "formation_energy_ev_per_atom": -3.02, "static_dielectric_constant": 6.052, "refractive_index": 1.573, "tauc_gap_ev": 6.147, "bulk_modulus_gpa": 44.054, "shear_modulus_gpa": 32.088, "electronic_dielectric_constant": 2.443, "hse06_gap_between_levels_at_gamma_ev": 5.513, "failures": [], "structure_from_the_learned_potential": {"cubic_cell_side_angstrom": 10.816, "positions_angstrom": {"Al": [[0.63, 10.221, 3.807], [5.989, 2.5, 9.706], [5.629, 0.579, 3.961], [5.974, 4.725, 0.999], [7.784, 0.063, 6.452], [9.077, 10.578, 1.636], [3.383, 8.894, 0.439], [8.314, 1.915, 4.228], [0.177, 3.825, 3.508], [0.5, 7.113, 0.817], [6.01, 5.301, 8.54], [4.557, 6.569, 2.412], [6.161, 9.238, 2.027], [2.777, 5.311, 5.108], [6.863, 1.49, 1.446], [4.958, 0.899, 7.54], [9.133, 8.065, 2.548], [3.299, 9.135, 8.356], [5.61, 3.986, 4.138], [0.627, 4.311, 6.425], [9.29, 5.176, 1.191], [3.997, 2.594, 1.05], [3.683, 2.447, 5.3], [5.36, 7.501, 10.276], [8.009, 5.079, 3.466]], "B": [[9.855, 7.473, 8.745], [3.864, 0.448, 10.077], [2.394, 1.536, 3.144], [3.038, 5.19, 8.015], [1.058, 8.589, 9.735], [8.816, 8.309, 6.723], [0.605, 1.755, 1.872]], "O": [[2.297, 5.163, 9.158], [8.357, 7.039, 6.426], [9.566, 6.972, 1.215], [9.702, 4.837, 2.938], [8.924, 1.48, 6.073], [0.951, 3.11, 10.045], [2.19, 5.224, 6.838], [5.109, 2.215, 4.258], [1.585, 9.183, 8.686], [3.359, 7.934, 1.994], [10.184, 9.591, 2.7], [8.368, 1.266, 2.366], [9.865, 4.926, 6.557], [4.381, 1.72, 10.326], [6.054, 4.228, 10.025], [7.209, 0.6, 4.699], [4.72, 9.998, 4.438], [9.65, 8.442, 7.833], [6.573, 5.601, 4.546], [0.588, 2.596, 6.61], [5.902, 0.199, 2.229], [9.548, 1.753, 9.353], [10.754, 7.755, 9.774], [4.091, 4.2, 5.166], [5.104, 6.288, 0.723], [0.249, 0.201, 5.264], [5.312, 8.915, 0.565], [6.011, 2.118, 8.07], [3.782, 8.069, 9.674], [1.175, 4.638, 4.699], [9.387, 3.738, 0.251], [7.416, 3.436, 3.953], [4.131, 10.712, 8.83], [7.552, 5.17, 1.703], [5.909, 10.442, 6.702], [5.855, 7.711, 3.054], [6.055, 8.031, 5.581], [1.57, 8.482, 0.221], [7.892, 9.213, 2.029], [3.392, 1.601, 2.281], [5.768, 2.868, 1.317], [3.166, 10.605, 0.176], [10.108, 2.473, 4.267], [7.337, 4.834, 7.506], [0.811, 5.441, 0.454], [5.007, 4.849, 2.668], [7.185, 1.378, 10.496], [8.954, 10.373, 10.732], [10.615, 1.369, 0.864], [8.498, 9.345, 5.957], [3.162, 6.622, 3.986], [7.948, 0.009, 8.23], [1.908, 9.093, 3.996], [8.284, 7.092, 3.764], [3.103, 3.974, 0.561], [1.215, 0.765, 2.679], [9.319, 6.233, 8.735], [6.363, 6.904, 9.079], [4.352, 5.216, 7.898], [0.891, 7.171, 2.565], [3.647, 1.497, 6.669], [2.278, 2.043, 4.354], [0.907, 3.036, 2.131], [3.836, 8.82, 6.76]], "Si": [[10.51, 1.629, 5.708], [2.223, 7.764, 3.203], [1.819, 4.42, 10.516], [8.439, 0.574, 9.599], [6.746, 7.211, 4.407], [8.662, 5.682, 7.309], [5.066, 9.297, 5.855], [10.31, 2.575, 10.494]]}}, "structure_relaxed_by_dft": {"cubic_cell_side_angstrom": 10.818, "positions_angstrom": {"Al": [[0.634, 10.22, 3.811], [5.997, 2.504, 9.699], [5.635, 0.581, 3.959], [5.968, 4.731, 1.0], [7.778, 0.065, 6.449], [9.091, 10.586, 1.638], [3.387, 8.897, 0.444], [8.319, 1.915, 4.231], [0.171, 3.83, 3.505], [0.499, 7.114, 0.815], [6.015, 5.305, 8.548], [4.563, 6.575, 2.413], [6.163, 9.246, 2.033], [2.774, 5.314, 5.102], [6.873, 1.498, 1.447], [4.958, 0.904, 7.535], [9.132, 8.07, 2.547], [3.293, 9.148, 8.355], [5.613, 3.989, 4.14], [0.634, 4.316, 6.426], [9.279, 5.183, 1.188], [4.013, 2.591, 1.054], [3.686, 2.454, 5.297], [5.369, 7.513, 10.273], [8.007, 5.076, 3.465]], "B": [[9.846, 7.477, 8.758], [3.874, 0.452, 10.076], [2.399, 1.532, 3.143], [3.046, 5.188, 8.015], [1.055, 8.603, 9.744], [8.803, 8.308, 6.724], [0.598, 1.747, 1.881]], "O": [[2.298, 5.139, 9.151], [8.347, 7.03, 6.43], [9.567, 6.976, 1.213], [9.698, 4.838, 2.933], [8.923, 1.476, 6.078], [0.952, 3.097, 10.06], [2.199, 5.224, 6.834], [5.112, 2.215, 4.258], [1.583, 9.205, 8.698], [3.366, 7.946, 1.998], [10.19, 9.592, 2.705], [8.373, 1.268, 2.371], [9.877, 4.935, 6.568], [4.401, 1.724, 10.33], [6.059, 4.23, 10.03], [7.21, 0.6, 4.701], [4.728, 9.996, 4.424], [9.638, 8.443, 7.837], [6.575, 5.599, 4.55], [0.589, 2.601, 6.624], [5.91, 0.208, 2.226], [9.559, 1.737, 9.356], [10.755, 7.758, 9.781], [4.088, 4.202, 5.158], [5.105, 6.296, 0.718], [0.245, 0.203, 5.265], [5.317, 8.917, 0.569], [6.014, 2.12, 8.064], [3.789, 8.081, 9.671], [1.175, 4.636, 4.697], [9.388, 3.742, 0.25], [7.414, 3.433, 3.945], [4.131, 10.721, 8.821], [7.55, 5.176, 1.701], [5.901, 10.445, 6.697], [5.861, 7.716, 3.058], [6.039, 8.022, 5.589], [1.575, 8.487, 0.229], [7.895, 9.226, 2.04], [3.388, 1.594, 2.268], [5.78, 2.875, 1.321], [3.18, 10.608, 0.174], [10.109, 2.48, 4.274], [7.337, 4.82, 7.515], [0.827, 5.448, 0.45], [5.009, 4.854, 2.667], [7.191, 1.39, 10.497], [8.941, 10.369, 10.739], [10.601, 1.361, 0.874], [8.481, 9.343, 5.951], [3.169, 6.622, 3.983], [7.934, 0.004, 8.23], [1.915, 9.094, 4.012], [8.289, 7.093, 3.764], [3.11, 3.964, 0.561], [1.215, 0.754, 2.682], [9.308, 6.234, 8.748], [6.381, 6.907, 9.084], [4.364, 5.227, 7.904], [0.899, 7.17, 2.561], [3.647, 1.505, 6.668], [2.287, 2.044, 4.353], [0.899, 3.029, 2.138], [3.817, 8.833, 6.753]], "Si": [[10.512, 1.632, 5.719], [2.228, 7.769, 3.204], [1.823, 4.411, 10.52], [8.434, 0.567, 9.6], [6.752, 7.212, 4.416], [8.661, 5.673, 7.318], [5.055, 9.297, 5.851], [10.308, 2.569, 10.502]]}}, "run_times": ["melt and quench on the learned potential PET-MAD-S 1.6 (with VASP's single points, to correct its pressure), 6 runs (96 to 104 atoms): 4,361 to 8,158 s each on 4 vCPUs (AMD EPYC, Intel Xeon).", "r²SCAN+rVV10 relaxation in VASP, 6 runs (96 to 104 atoms): 251 to 376 s each on 16 vCPUs (AMD EPYC, Intel Xeon).", "r²SCAN response to a field in VASP, 4 runs (96 to 104 atoms): 548 to 1,813 s each on 16 vCPUs (AMD EPYC, Intel Xeon).", "r²SCAN response to a field in VASP (again, by damped steps, as the Born charges had missed their sum rule) (104 atoms): 2,202 s on 16 vCPUs (AMD EPYC).", "r²SCAN+rVV10 force constants in VASP, 4 runs (96 to 104 atoms): 328 to 781 s each on 16 vCPUs (AMD EPYC).", "r²SCAN+rVV10 elastic constants in VASP, 6 runs (96 to 104 atoms): 564 to 1,057 s each on 16 vCPUs (AMD EPYC, Intel Xeon).", "HSE06 levels in VASP, 4 runs (96 to 104 atoms): 69 to 129 s each on 16 vCPUs (AMD EPYC, Intel Xeon).", "r²SCAN optical spectrum in VASP, 4 runs (96 to 104 atoms): 434 to 517 s each on 16 vCPUs (AMD EPYC)."]}